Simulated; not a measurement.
{"formula": "La2Pd3Zn4Sn", "space_group": "P-4m2", "property": "optical response and colour of a metal", "method": {"name": "r²SCAN", "program": "dft", "known_error": "In our tests on 21 metals, its reflectance near 633 nm missed the measured one by 4 percentage points in the median, but by 19 to 28 in copper, TiN and AuAl₂, and in an earlier test by 38 in VN."}, "notes": ["The spectrum is that of independent particles, without local fields or spin–orbit coupling. The free electrons' damping isn't calculated, but taken as 0.1 eV. The transitions between bands are smeared by 0.1 eV, and their lifetimes, which would smooth peaks and dips, are left out.", "A reflectance is a flat surface's at normal incidence, and the colour is that of its mirror reflection in daylight. They and ε are means over polarisations. The film is free-standing and has that mean ε, and the sunlight is AM1.5G. The sphere is far smaller than the wavelength, and a value for a range is a mean over photon energy.", "r²SCAN misplaces the f levels of La, so the transitions from or to them are unreliable.", "The lowest plasmon is taken as the first energy at which ε₁ rises through zero with an ε₂ under 2, or under 5 if that zero is sharp. The strongest peak of energy loss can lie far higher. Over 8 eV ε₁ often grazes zero, so the plasmon can be many eV wide, and another zero could have counted. Its energy hasn't been tested against measurement."], "values": {"unscreened_plasma_energy_of_free_electrons_eV": 3.98, "least_unscreened_plasma_energy_over_polarisations_eV": 2.29, "polarisation_of_plasmon_and_onset": "across c", "lowest_plasmon_eV": 12.43, "interband_onset_eV": null, "reflectance_percent": {"450 nm": 50, "550 nm": 57, "633 nm": 59, "650 nm": 60}, "permittivity_at_633_nm": {"ε1": -6.5, "ε2": 16}, "interband_ε2": {"0.5 eV": 84, "0.75 eV": 53, "1 eV": 32, "1.25 eV": 25, "1.5 eV": 23, "2 eV": 15, "3 eV": 9.4, "5 eV": 5.8}, "plasmonic_quality_−ε1/ε2_at_633_nm": 0.41, "colour_CIELAB": {"L*": 80, "a*": -2, "b*": 7, "C*": 7}, "sunlight_absorbed_by_an_opaque_piece_percent": 37, "daylight_through_a_10_nm_film_percent": 29, "width_of_hyperbolic_range_eV": 0.0, "absorption_of_a_small_sphere_in_water_um2_per_um3": {"400 to 700 nm": 22, "700 to 1350 nm": 5.3}, "mean_interband_ε2_from_800_to_2500_nm": 39}, "structure": {"cell": {"a": 4.263, "c": 11.063}, "sites": [["La", "2g", 0, 0.5, 0.2571], ["Pd", "1a", 0, 0, 0], ["Pd", "2g", 0, 0.5, 0.6276], ["Zn", "1c", 0.5, 0.5, 0.5], ["Zn", "1d", 0, 0, 0.5], ["Zn", "2g", 0, 0.5, 0.8557], ["Sn", "1b", 0.5, 0.5, 0]], "relaxed_in": "r²SCAN", "starting_structure": "a calculated one from the Alexandria database"}, "ground_state": {"method": "r²SCAN", "program": "dft", "energy_above_hull_meV_per_atom": 70, "magnetic_order": "none"}, "notes_on_the_results": {"notes": ["The free electrons' plasma energy is 3.98 eV (4.6 across c and 2.3 along c). The plasmon is given for light polarised across c, where the crystal conducts best. With the transitions between bands, the lowest plasmon lies at 12.43 eV, where that polarisation's ε₁ rises through zero and ε₂, with the free electrons' part, is 0.91.", "For light polarised across c, the ε₂ of the transitions between bands is already over 1 at 0.3 eV, the lowest energy that is looked at, so no onset is given. A clear window, in which it stays under 1 just above the plasmon, is looked for only where the plasmon lies under 5 eV.", "The absorption of a small sphere of it in water has no strong, clear peak between 0.5 and 5 eV, but rises to 76 μm² per μm³ by 5 eV. The sphere's plasmon needs ε₁ near −3.5 and a small ε₂.", "From 2.84 eV to 3.48 eV, ε₁ is negative for one polarisation and positive for another, and that is the widest of several such stretches. But to count as hyperbolic it has to be larger in size than ε₂ in both, and no such range is 0.05 eV wide. Within that stretch it comes nearest at 3.28 eV, where ε is −1.6 + 8.9i across c and 0.87 + 11i along c."]}, "run_times": {"this_property": ["r²SCAN single point with independent-particle optics (10 atoms, 294 k-points, 147-point k-mesh for the optics, 171 bands, k·p interpolation between the k-points): 1.9 min on 4 vCPUs (AMD EPYC)."]}}